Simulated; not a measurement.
{"formula": "Sc2Ir3Al9", "space_group": "C2/c", "property": "Mössbauer parameters", "of": {"nucleus": "193Ir"}, "method": {"name": "r²SCAN", "program": "dft", "known_error": "These runs use's own PAW data, which differ from the ground state's."}, "notes": ["Spin–orbit coupling is left out, which can move the gradients at and beside Ir. In our tests it moved some heavy elements' by next to nothing, and Bi's in Bi₂Se₃ by over half."], "caution": "Some of these results are doubtful; see the notes after them.", "values": {"sites": {"Ir1": {"isomer_shift_mm_per_s": 0.55, "quadrupole_splitting_mm_per_s": -1.52, "Vzz_1e21_V_per_m2": -9.78, "asymmetry": 0.18, "Vzz_axis": "at 46° to its shortest bond (to Al)"}, "Ir2": {"isomer_shift_mm_per_s": 0.59, "quadrupole_splitting_mm_per_s": 0.78, "Vzz_1e21_V_per_m2": 4.76, "asymmetry": 0.58, "Vzz_axis": "at 61° to its shortest bond (to Al)"}}, "mean_isomer_shift_mm_per_s": 0.57}, "structure": {"cell": {"a": 12.896, "b": 7.428, "c": 10.215, "beta": 114.67}, "sites": [["Sc", "8f", 0.1687, 0.0833, 0.2497], ["Ir", "4c", 0.25, 0.25, 0], ["Ir", "8f", 0.0861, 0.2414, 0.5], ["Al", "4e", 0, 0.3675, 0.25], ["Al", "8f", 0.0583, 0.0818, 0.9243], ["Al", "8f", 0.1038, 0.4152, 0.0601], ["Al", "8f", 0.1061, 0.3129, 0.7481], ["Al", "8f", 0.2258, 0.4157, 0.426]], "relaxed_in": "r²SCAN", "starting_structure": "a guess, made by putting other elements into a known structure and scaling its cell"}, "ground_state": {"method": "r²SCAN", "program": "dft", "energy_above_hull_meV_per_atom": 0, "magnetic_order": "none"}, "notes_on_the_results": {"notes": ["The parameters are for atoms at rest. Velocities are for the γ ray of 73 keV. The splitting has the sign of eQVzz, for the ground level's tabulated quadrupole moment Q of +751 mb (Stone, IAEA, INDC(NDS)-0833, 2021). A site's number counts its element's sites in the structure's order.", "At Ir1, a coarser mesh of k-points changes the quadrupole splitting by 0.13 mm/s.", "At Ir2, a coarser mesh of k-points changes the quadrupole splitting by 0.13 mm/s.", "By Löwdin's projections in the DFT code, Ir1's d orbitals hold 8.22 electrons, and dxy + dx²−y² − (dxz + dyz)/2 − dz² is 0.00, with z along the axis of Vzz; Ir2's d orbitals hold 8.21 electrons, and dxy + dx²−y² − (dxz + dyz)/2 − dz² is −0.01, with z along the axis of Vzz. These counts move charge from anions to cations, so they compare only between sites with like neighbours, and to about 0.03 electron. A positive imbalance makes Vzz more positive, but uneven p orbitals, which aren't counted, often outweigh it.", "The isomer shift is against Ir metal, from the density at the nucleus by a straight line that is fitted to the measured shifts of 7 sites. So few sites make the known error itself unsure, and five of them are complex ions, which we calculated in salts of our own choice."]}, "run_times": {"this_property": ["r²SCAN single point with electric field gradients (28 atoms, 240 k-points): 2.5 min on 4 vCPUs (Intel Xeon).", "r²SCAN single point with electric field gradients on a coarser k-mesh as a check (28 atoms, 144 k-points): 2.2 min on 4 vCPUs (Intel Xeon).", "r²SCAN single point (28 atoms, 192 k-points): 57 s on 16 vCPUs (Intel Xeon).", "Together these used 34 vCPU-minutes."]}}